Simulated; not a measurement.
{"formula": "NaGdFeH6", "space_group": "F-43m", "property": "Mössbauer parameters", "of": {"nucleus": "155Gd"}, "method": {"name": "r²SCAN", "program": "dft", "known_error": "In our tests its isomer shifts missed 17 measured ones by 0.02 mm/s on average, of a range of 0.7."}, "notes": ["The parameters are for atoms at rest. Velocities are for the γ ray of 86.5 keV.", "The isomer shift is against a source in SmPd₃, from the density at the nucleus by a straight line that is fitted to the measured shifts of 17 sites. Thirteen of those sites are in closely related silicides, and none is in an oxide.", "The remaining notes are on the crystal's structure and ground state.", "The gap in r²SCAN is typically 20 to 30% too narrow, by our tests.", "r²SCAN can choose the wrong magnetic order, or give one to a crystal that really has none."], "structure": {"cell": {"a": 6.843}, "sites": [["Na", "4a", 0, 0, 0], ["Gd", "4b", 0.5, 0.5, 0.5], ["Fe", "4c", 0.25, 0.25, 0.25], ["H", "24g", 0.0184, 0.25, 0.25]], "relaxed_in": "r²SCAN", "starting_structure": "a calculated one, made by putting other elements into a structure from the Materials Project or the Crystallography Open Database and relaxing it with the learned potential PET-OMat"}, "values": {"sites": {"Gd": {"isomer_shift_mm_per_s": 0.48, "quadrupole_coupling_mm_per_s": 0}}}, "ground_state": {"method": "r²SCAN", "program": "dft", "energy_above_hull_meV_per_atom": 0, "magnetic_order": "ferromagnetic"}, "notes_on_the_results": {"notes": ["No hyperfine field is given, since in our tests at Eu and Gd its contact part was 3 to 8 times the whole measured field."]}, "run_times": {"this_property": ["r²SCAN single point with electric field gradients (9 atoms, 8×8×8 k-mesh, spin-polarised): 16 s on 4 vCPUs (Intel Xeon)."]}}